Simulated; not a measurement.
{"formula": "Ba4AuGa", "space_group": "P4/mmm", "property": "surface energy and work function", "of": {"face": "(1 0 0)", "termination": "half a plane of Ba2Ga, with Ba2Au at 2.03 Å beneath it as cut"}, "method": {"name": "r²SCAN+rVV10 on a slab", "program": "dft"}, "notes": ["The cut leaves half of one plane on each side, and a face that ends in a whole plane can have very different values.", "The cut breaks 11.2 Ba–Ba (3.72 to 4.06 Å), 6.4 Ba–Au (3.42 Å) and 6.4 Ba–Ga (3.45 Å) bonds per nm², for the two new faces together.", "The slab is bare and stoichiometric. A learned potential (PET-OMat) chose its cut and starting positions, from which r²SCAN+rVV10 relaxed it.", "The values leave out spin–orbit coupling.", "The remaining notes are on the crystal's structure and ground state.", "r²SCAN+rVV10 can give a metal moments that are too large, or that the real one lacks, and can choose the wrong order."], "caution": "Some of these results are doubtful; see the notes after them.", "structure": {"cell": {"a": 4.055, "c": 15.345}, "sites": [["Ba", "2g", 0, 0, 0.375], ["Ba", "2h", 0.5, 0.5, 0.1213], ["Au", "1a", 0, 0, 0], ["Ga", "1d", 0.5, 0.5, 0.5]], "relaxed_in": "r²SCAN+rVV10", "starting_structure": "a calculated one from the Alexandria database", "slab": {"atoms": 36, "thickness_A": 12.2, "surface_cell": {"a": 8.11, "b": 15.87, "gamma": 75.2}}}, "values": {"surface_energy_J_per_m2": null, "work_function_eV": null}, "ground_state": {"method": "r²SCAN+rVV10", "program": "dft", "energy_above_hull_meV_per_atom": 15, "magnetic_order": "ferromagnetic"}, "notes_on_the_results": {"notes": ["Those differ slightly, which adds to the error of any difference between the runs, and can by itself fail a check.", "More than 3.5 Å below the face, neighbouring atoms move 0.5 Å against each other as the slab relaxes, so it may no longer be a piece of this crystal. So its figures are unreliable, and none is given as a value."], "on_the_method": {"known_error": "None applies, since it gives no value."}}, "run_times": {"this_property": ["The learned potential PET-OMat, first guess at the structure, which DFT may not use (6 atoms): 9 s on 4 vCPUs (AMD EPYC).", "The learned potential PET-OMat, screening and relaxations of candidate slabs, 3 runs (at most 96 atoms): from 40 s (1 face) to 2.5 min (14 faces) on 16 vCPUs (Intel Xeon), summing to 4.0 min.", "r²SCAN+rVV10 relaxation in a fixed cell, 7 runs (spin-polarised, cell with vacuum): from 8 s (6 atoms, 81 k-points, 4 steps) to 52 min (36 atoms, 18 k-points, 28 steps) on 16 vCPUs, summing to 2.0 h.", "r²SCAN+rVV10 single point, 10 runs: from 12 s (6 atoms, 980 k-points, spin-polarised) to 16 min (36 atoms, 28 k-points, spin-polarised, cell with vacuum) on 16 vCPUs, summing to 37 min.", "r²SCAN+rVV10 single point, 2 runs (36 atoms, 28 k-points, spin-polarised, cell with vacuum): 38 to 52 min each on 32 vCPUs (Intel Xeon).", "Together these used 90 vCPU-hours.", "These runs were for 5 cuts of its faces together."]}}